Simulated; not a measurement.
{"formula": "Rb3La3CeS8", "space_group": "R-3m", "property": "effective masses", "method": {"name": "r²SCAN+rVV10 without spin–orbit coupling or phonons, as the bare bands' conductivity masses, averaged over each edge's carriers at 300 K", "program": "The DFT code and BoltzTraP2 26.3.1"}, "notes": ["A carrier's mass is the harmonic mean over directions.", "The distance to the next band is the least at one k-point, among the states within 0.1 eV of the edge.", "A density-of-states mass gives the effective density of states at 300 K, and can lie under the conductivity mass where a band isn't parabolic.", "Values are capped at 50 mₑ. A heavier mass is only rough, and the interpolation's noise can make it far too light.", "Coordinates of k are in the reciprocal axes of the conventional cell.", "The remaining notes are on the crystal's structure and ground state.", "r²SCAN leaves the 4f electron of trivalent Ce at the Fermi level, which can make an insulator a metal. A partly filled 4f shell has several states in r²SCAN, and a calculation can end in one that is up to 0.1 eV per atom above the lowest.", "The gap in r²SCAN+rVV10 is typically 20 to 30% too narrow, by our tests."], "caution": "Some of these results are doubtful; see the notes after them.", "structure": {"cell": {"a": 8.486, "c": 22.986}, "sites": [["Rb", "9d", 0.5, 0, 0.5], ["La", "9e", 0.5, 0, 0], ["Ce", "3a", 0, 0, 0], ["S", "6c", 0, 0, 0.2666], ["S", "18h", 0.1584, 0.8416, 0.0635]], "relaxed_in": "r²SCAN+rVV10", "starting_structure": "a calculated one from the Alexandria database"}, "values": {"electron_mass_mₑ": "over 50", "electron_masses_by_direction_mₑ": {"in the ab plane": "over 50", "along c": "over 50"}, "electron_density_of_states_mass_mₑ": 29, "effective_density_of_conduction_states_at_300_K_per_cm3": 3.9e+21, "conduction_bottom_at": "zone-boundary point k = (0, 0.5, 1)", "distance_to_the_next_conduction_band_eV": 0.15, "hole_mass_mₑ": 2.4, "hole_masses_by_direction_mₑ": {"in the ab plane": 1.9, "along c": 5.2}, "hole_density_of_states_mass_mₑ": 5.5, "effective_density_of_valence_states_at_300_K_per_cm3": 3.2e+20, "valence_top_at": "zone-boundary point k = (0, 0.5, 1)", "distance_to_the_next_valence_band_eV": 0.0}, "ground_state": {"method": "r²SCAN+rVV10", "program": "dft", "energy_above_hull_meV_per_atom": 35, "magnetic_order": "none"}, "notes_on_the_results": {"notes": ["Electrons, whose edge lies at the zone-boundary point k = (0, 0.5, 1): 4000 mₑ in the ab plane and 4600 along c, with a harmonic mean of 4200. Their density-of-states mass, with all bands and valleys, is 29.0 mₑ. At the edge's own wavevector, the next band lies 0.15 eV higher. Among the states within 0.1 eV of the edge, that vertical distance is no smaller.", "HSE06 puts the conduction bottom at zone-boundary point k = (0, 0, 1.5), so the electrons' masses may differ from these.", "The conduction band may be cerium's 4f, which r²SCAN misplaces.", "The remaining notes are on the crystal's structure and ground state.", "Its Ce comes out tetravalent, with no moment, which is doubtful in a compound without N, O, F or Cl: in our tests Ce was trivalent in all 30 such compounds that had a gap and a measured structure, though most of their formulas ask for that. So the real crystal, if it exists, may have moments on Ce, and then a narrower gap or none, whatever the method's usual error."], "on_the_method": {"known_error": "We have no test on bands as narrow as its electrons', whose masses depend strongly on the functional, and whose real carriers often hop as small polarons."}}, "run_times": {"this_property": ["r²SCAN+rVV10 single point with band energies, 5 runs (15 atoms, 25 k-points): from 4 s (bands at 19 k-points) to 31 s (bands at 320 k-points) on 16 vCPUs, summing to 77 s.", "r²SCAN+rVV10 single point with band energies (15 atoms, 25 k-points, bands at 1 k-point): 6 s on 4 vCPUs (AMD EPYC).", "BoltzTraP2, band interpolation and Boltzmann transport (15 atoms, 16 bands, 375 irreducible k-points): 5 s on 4 vCPUs (Intel Xeon).", "Together these used 21 vCPU-minutes."]}}